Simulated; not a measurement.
{"step": "cyclo[CCCHCHCH]* → CCHCHCHC*", "face": "θ-CuAl₂(101)", "about": "Part of a network of reactions for the thermal atomic layer deposition of CuAl2 on itself. The slab was cut from the crystal at rev-vdW-DF2's lattice (a = 6.044, c = 4.870 Å), and is 6.3 Å thick, with its lowest 42% of atoms held and Al and Cu outermost. In rev-vdW-DF2 its surface energy is 20% above that of the lowest face that was tried, (001), at chemical potentials midway between those of the film's equilibria with its two neighbouring solids. In rev-vdW-DF2's tests of this slab with Cl, CO and an adatom, a finer k-mesh than the energies' moved an energy of adsorption by up to 0.03 eV (2.5%), a wider cell (where the site was the same) by 0.01 eV (1.1%), and more held layers by 0.11 eV (10.4%), where the percentages are of those energies' mean size. By rev-vdW-DF2's static energies this ending would take up more Al even at the film's Al-poor limit, so a lone fragment here binds to a face that would probably be partly covered. The film is taken to be this form of the crystal, though it may grow in another, or be amorphous.", "method": "Plane-wave PAW DFT in our DFT code. rev-vdW-DF2 made the structures and vibrations, from starts that learned potentials proposed, and r²SCAN+rVV10, optB88-vdW and RPBE are single points on those structures. optB88-vdW is close kin to rev-vdW-DF2, so their agreement shows little, and RPBE has no dispersion, so it binds large fragments too weakly. A star marks what is adsorbed. Each fragment is alone in its cell on a clean face, where a film that grows is crowded and rough. Energies are electronic, with no zero-point energy unless they say so. The slab is Al48Cu24, with its lowest 30 atoms held, in a cell of 1.41 nm² by 25 Å, with a dipole correction. Its k-mesh is 2×2 shifted for structures and 3×3 shifted for energies, which are extrapolated from a Gaussian smearing of 0.2 eV. Each energy had a search for lower electronic states. rev-vdW-DF2's also tested for a magnet, and the other methods have spin only where it found one. Wavenumbers are with the slab held still, so by the reduced mass the stretch of a bond to one of its atoms is too low, by up to about half where that atom is much the lighter. Reactants and products are each at their lowest found, and apart, from runs that aren't among those timed here. Atoms count as bonded within 1.22 times the sum of their covalent radii plus 0.1 Å, and hollows of different stacking aren't told apart.", "search": "The learned potential PET-MAD began 18 scans and 40 guesses with the bonds half made, and refined the lowest, which it also tried at 24 other places. Another learned potential climbed from 32 copies of the lowest tops. DFT tried 5 of the lowest paths, and a lower one may exist. Moves between sites and conformers are taken to be faster than the step. One calculator jumped between all these structures, which is the likely cause of any warning on its trajectory's energy.", "known_errors": ["Against 15 barriers of small molecules on Ru, Rh, Ir and NiAl, derived from measurements (three are those of functionals that match molecular beams, one of them RPBE), the mean absolute error was 0.41 eV (46% of the mean size) in rev-vdW-DF2, 0.50 (55%) in r²SCAN+rVV10, 0.35 (39%) in optB88-vdW and 0.16 (18%) in RPBE. On average rev-vdW-DF2 put the 7 from the gas 0.56 eV (77%) too low, the 5 splittings on the surface 0.29 eV (31%) too low and the 3 recombinations 0.28 eV (22%) too high. In rev-vdW-DF2, 29 differences between them of over 0.2 eV (0.87 on average) were 58% off, and 86% had the right sign. So rev-vdW-DF2 missed our pass mark (0.2 eV and 25%, with differences under 50% off and 85% right in sign). RPBE met it. Trends between faces are barely tested. No measured case had a halogen, a precursor or a large ligand, or was on Mo or a silicide.", "A random 162 steps were searched again on PET-MAD alone, about three times as hard and from another seed. In rev-vdW-DF2 its top was over 0.1 eV lower (about 14% of a typical barrier) in 24, and that much higher in 11. Only 10 of the lower ones were converged saddles that lead to the products, and those were at most 0.5 eV lower.", "As a test of the program alone, VASP made r²SCAN+rVV10 single points on the same structures for 1099 steps of smaller fragments without spin. Its barriers differed from our DFT code's by a mean 0.004 eV (0.6% of their mean size), and by at most 0.03."], "outcome": "The top is a saddle that was converged on DFT's forces, with a negative curvature along its mode. DFT relaxations from its two sides gave the structures before and after it. Those could stop at 0.05 eV/Å, so either may be a shelf and no true minimum.", "top_above_the_reactants_eV": {"rev-vdW-DF2": 1.55, "r²SCAN+rVV10": 1.54, "optB88-vdW": 1.53, "RPBE": 1.45, "range": "0.10 eV, 7% of their mean size (0.02 eV without RPBE)"}, "reaction_energy_eV": {"rev-vdW-DF2": 0.78, "r²SCAN+rVV10": 0.74, "optB88-vdW": 0.71, "RPBE": 1.12, "range": "0.41 eV, 49% of their mean size (0.07 eV without RPBE)", "signs": "agree"}, "rates": {"about": "By transition-state theory, at kT/h over the highest in free energy of the top and the two sides, with no tunnelling, diffusion or count of equivalent paths. Where two fragments meet, a constant is per site, and is to be multiplied by both coverages. The adsorbate's atoms vibrate harmonically on a rigid slab, with imaginary modes and those under 50 cm⁻¹ raised to that, which understates the entropy of what is loosely bound.", "°C": [200, 300, 400], "forward": {"rev-vdW-DF2_zero_point_change_to_the_top_eV": -0.06, "rev-vdW-DF2_prefactor_over_the_top_at_300_°C_per_s": "2.3e+13", "log10_rate_constant_per_s": {"rev-vdW-DF2": [-2.6, 0.3, 2.3], "r²SCAN+rVV10": [-2.5, 0.4, 2.4], "optB88-vdW": [-2.4, 0.4, 2.4], "RPBE": [-1.5, 1.1, 3.0], "range": [1.1, 0.8, 0.7], "range_without_RPBE": [0.2, 0.1, 0.1]}}, "backward": {"rev-vdW-DF2_zero_point_change_to_the_top_eV": -0.01, "rev-vdW-DF2_prefactor_over_the_top_at_300_°C_per_s": "3.8e+13", "log10_rate_constant_per_s": {"rev-vdW-DF2": [5.4, 6.9, 7.9], "r²SCAN+rVV10": [5.1, 6.7, 7.7], "optB88-vdW": [4.8, 6.4, 7.5], "RPBE": [10.2, 10.8, 11.3], "range": [5.4, 4.4, 3.8], "range_without_RPBE": [0.6, 0.5, 0.4]}}}, "in_rev-vdW-DF2": {"apart": {"cyclo[CCCHCHCH]*": "C to 1 Al and 1 Cu (×2); C to 1 Al", "CCHCHCHC*": "C to 2 Al and 1 Cu; C to 1 Cu; C to 1 Al (×2); C to 3 Al"}, "along_the_path": {"before": {"eV_against_the_top_on_the_structures_mesh": -0.98, "parting_C1–C2_Å": 1.46, "bonded": "C to 1 Al and 1 Cu; C to 2 Al and 1 Cu; C to 1 Al"}, "top": {"eV_against_the_top_on_the_structures_mesh": 0.0, "parting_C1–C2_Å": 2.13, "bonded": "C to 1 Al and 1 Cu; C to 2 Al and 1 Cu"}, "after": {"eV_against_the_top_on_the_structures_mesh": -0.36, "parting_C1–C2_Å": 2.85, "bonded": "C to 1 Al and 1 Cu; C to 2 Al and 1 Cu"}}, "at_the_top": {"bonds_to_the_slab_Å": {"C1–Cu(s)": [1.95], "C1–Al(s)": [2.01], "C2–Cu(s)": [1.97], "C2–Al(s)": [2.06, 2.09]}, "own_bonds_Å": {"C2–C3": 1.42, "C3–H4": 1.09, "C3–C5": 1.38, "C5–H6": 1.09, "C1–C7": 1.36, "C5–C7": 1.42, "C7–H8": 1.1}, "bader_charge_e": -2.05, "bader_charges_e": {"C1": -0.85, "C2": -1.29, "C3": -0.01, "H4": 0.04, "C5": -0.02, "H6": 0.03, "C7": 0.0, "H8": 0.04}, "work_function_eV": {"clean": 4.6, "with_it": 4.34}, "d_band_centre_of_the_bonded_atoms_when_clean_eV": -3.3, "largest_move_of_a_slab_atom_Å": 0.26, "wavenumbers_cm-1": "195i 61 153 176 271 327 341 470 535 679 724 807 836 896 1044 1087 1148 1215 1364 1397 1511 3037 3055 3113", "structure_Å": "C1 0.00 0.00 1.28; C2 0.69 -1.98 0.94; C3 0.62 -2.34 2.31; H4 0.89 -3.35 2.62; C5 0.21 -1.40 3.23; H6 0.13 -1.59 4.30; C7 -0.15 -0.16 2.62; H8 -0.59 0.64 3.22; Cu(s) 1.04 -0.49 -0.30; Al(s) -0.70 1.40 0.02; Al(s) -0.27 -3.07 -0.53; Al(s) 2.44 -2.56 -0.03"}}, "run_times": ["a search for a fragment's poses with the learned potential PET-MAD (80 atoms): 607 s on 16 vCPUs (AMD EPYC).", "a search for a step's saddles with the learned potential PET-MAD (80 atoms): 746 s on 16 vCPUs (AMD EPYC).", "rev-vdW-DF2 search for a saddle and its ends in our DFT code, with the learned potential PET-MAD choosing the steps, 2 runs (80 atoms): 754 to 3,097 s each on 16 vCPUs (AMD EPYC, Intel Xeon).", "rev-vdW-DF2 relaxation of a slab in our DFT code (72 atoms): 53 s on 16 vCPUs (Intel Xeon).", "rev-vdW-DF2 single point on a slab in our DFT code, with a search for lower electronic states, 3 runs (72 to 80 atoms): 18 to 674 s each on 16 vCPUs (AMD EPYC, Intel Xeon).", "r²SCAN+rVV10 single point on a slab in our DFT code, with a search for lower electronic states, 2 runs (72 to 80 atoms): 322 to 386 s each on 16 vCPUs (Intel Xeon).", "optB88-vdW single point on a slab in our DFT code, with a search for lower electronic states, 2 runs (72 to 80 atoms): 32 to 40 s each on 16 vCPUs (AMD EPYC, Intel Xeon).", "RPBE single point on a slab in our DFT code, with a search for lower electronic states, 2 runs (72 to 80 atoms): 27 to 39 s each on 16 vCPUs (AMD EPYC).", "searches for saddles and their ends with a learned potential, and not DFT (80 atoms): 39 s on one shared H100.", "rev-vdW-DF2 force constants of an adsorbate by finite differences in our DFT code, 2 runs (80 atoms): 330 to 438 s each on 16 vCPUs (AMD EPYC)."]}